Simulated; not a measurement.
{"step": "CH3CH2CH2C* → CH3CH2CHC* + H*", "face": "tetragonal WSi₂(112)", "about": "Part of a network of reactions for the thermal atomic layer deposition of WSi2 on itself. The slab was cut from the crystal at rev-vdW-DF2's lattice (a = 3.226, c = 7.858 Å), and is 8.4 Å thick, with its lowest 57% of atoms held and Si outermost. In rev-vdW-DF2 it had the lowest surface energy of 19 endings of 9 low-index faces that aren't polar, each in its smallest cell, at chemical potentials midway between those of the film's equilibria with its two neighbouring solids. In rev-vdW-DF2's tests of this slab with Cl, CO and an adatom, a finer k-mesh than the energies' moved an energy of adsorption by up to 0.005 eV (0.3%), a wider cell (where the site was the same) by 0.04 eV (2.4%), and more held layers by 0.09 eV (5.5%), where the percentages are of those energies' mean size. Its outer atoms shift off their symmetric places, in patterns that lie within 0.02 eV a cell of one another. The film is taken to be this form of the crystal, though it may grow in another, or be amorphous.", "method": "Plane-wave PAW DFT in our DFT code. rev-vdW-DF2 made the structures and vibrations, from starts that learned potentials proposed, and r²SCAN+rVV10, optB88-vdW and RPBE are single points on those structures. optB88-vdW is close kin to rev-vdW-DF2, so their agreement shows little, and RPBE has no dispersion, so it binds large fragments too weakly. A star marks what is adsorbed. Each fragment is alone in its cell on a clean face, where a film that grows is crowded and rough. Energies are electronic, with no zero-point energy unless they say so. The slab is W24Si60, with its lowest 48 atoms held, in a cell of 1.24 nm² by 27.5 Å, with a dipole correction. Its k-mesh is 2×2 shifted for structures and 3×3 for energies, which are extrapolated from a Gaussian smearing of 0.2 eV. Each energy had a search for lower electronic states. rev-vdW-DF2's also tested for a magnet, and the other methods have spin only where it found one. Wavenumbers are with the slab held still, so by the reduced mass the stretch of a bond to one of its atoms is too low, by up to about half where that atom is much the lighter. Reactants and products are each at their lowest found, and apart, from runs that aren't among those timed here. Atoms count as bonded within 1.22 times the sum of their covalent radii plus 0.1 Å, and hollows of different stacking aren't told apart.", "search": "The learned potential PET-MAD began 18 scans and 40 guesses with the bonds half made, and refined the lowest, which it also tried at 24 other places. Another learned potential climbed from 32 copies of the lowest tops. DFT tried 2 of the lowest paths, and a lower one may exist. Moves between sites and conformers are taken to be faster than the step. One calculator jumped between all these structures, which is the likely cause of any warning on its trajectory's energy.", "known_errors": ["Against 15 barriers of small molecules on Ru, Rh, Ir and NiAl, derived from measurements (three are those of functionals that match molecular beams, one of them RPBE), the mean absolute error was 0.41 eV (46% of the mean size) in rev-vdW-DF2, 0.50 (55%) in r²SCAN+rVV10, 0.35 (39%) in optB88-vdW and 0.16 (18%) in RPBE. On average rev-vdW-DF2 put the 7 from the gas 0.56 eV (77%) too low, the 5 splittings on the surface 0.29 eV (31%) too low and the 3 recombinations 0.28 eV (22%) too high. In rev-vdW-DF2, 29 differences between them of over 0.2 eV (0.87 on average) were 58% off, and 86% had the right sign. So rev-vdW-DF2 missed our pass mark (0.2 eV and 25%, with differences under 50% off and 85% right in sign). RPBE met it. Trends between faces are barely tested. No measured case had a halogen, a precursor or a large ligand, or was on Mo or a silicide.", "A random 162 steps were searched again on PET-MAD alone, about three times as hard and from another seed. In rev-vdW-DF2 its top was over 0.1 eV lower (about 14% of a typical barrier) in 24, and that much higher in 11. Only 10 of the lower ones were converged saddles that lead to the products, and those were at most 0.5 eV lower.", "As a test of the program alone, VASP made r²SCAN+rVV10 single points on the same structures for 1099 steps of smaller fragments without spin. Its barriers differed from our DFT code's by a mean 0.004 eV (0.6% of their mean size), and by at most 0.03."], "outcome": "The top is a saddle that was converged on DFT's forces, with a negative curvature along its mode. DFT relaxations from its two sides gave the structures before and after it. Those could stop at 0.05 eV/Å, so either may be a shelf and no true minimum.", "top_above_the_reactants_eV": {"rev-vdW-DF2": 1.1, "r²SCAN+rVV10": 1.17, "optB88-vdW": 1.12, "RPBE": 1.13, "range": "0.07 eV, 6% of their mean size (0.07 eV without RPBE)"}, "reaction_energy_eV": {"rev-vdW-DF2": 0.12, "r²SCAN+rVV10": 0.05, "optB88-vdW": 0.14, "RPBE": 0.25, "range": "0.20 eV, 143% of their mean size (0.09 eV without RPBE)", "signs": "agree"}, "rates": {"about": "By transition-state theory, at kT/h over the highest in free energy of the top and the two sides, with no tunnelling, diffusion or count of equivalent paths. Where two fragments meet, a constant is per site, and is to be multiplied by both coverages. The adsorbate's atoms vibrate harmonically on a rigid slab, with imaginary modes and those under 50 cm⁻¹ raised to that, which understates the entropy of what is loosely bound.", "°C": [200, 300, 400], "forward": {"rev-vdW-DF2_zero_point_change_to_the_top_eV": -0.18, "rev-vdW-DF2_prefactor_over_the_top_at_300_°C_per_s": "7.6e+12", "log10_rate_constant_per_s": {"rev-vdW-DF2": [3.0, 4.8, 6.1], "r²SCAN+rVV10": [2.3, 4.2, 5.6], "optB88-vdW": [2.8, 4.6, 5.9], "RPBE": [2.6, 4.5, 5.8], "range": [0.7, 0.6, 0.5], "range_without_RPBE": [0.7, 0.6, 0.5]}}, "backward": {"rev-vdW-DF2_zero_point_change_to_the_top_eV": -0.06, "rev-vdW-DF2_prefactor_over_the_top_at_300_°C_per_s": "1.3e+13", "log10_rate_constant_per_s": {"rev-vdW-DF2": [3.3, 5.1, 6.3], "r²SCAN+rVV10": [1.8, 3.8, 5.2], "optB88-vdW": [3.4, 5.1, 6.3], "RPBE": [4.3, 5.9, 7.0], "range": [2.5, 2.1, 1.8], "range_without_RPBE": [1.6, 1.3, 1.1]}}}, "in_rev-vdW-DF2": {"apart": {"CH3CH2CH2C*": "C to 2 Si and 1 W", "CH3CH2CHC*": "C to 2 Si and 1 W; C to 1 W", "H*": "H to 1 Si"}, "along_the_path": {"before": {"eV_against_the_top_on_the_structures_mesh": -1.09, "parting_C2–H4_Å": 1.1, "bonded": "C to 2 Si and 1 W"}, "top": {"eV_against_the_top_on_the_structures_mesh": 0.0, "parting_C2–H4_Å": 1.61, "bonded": "C to 2 Si and 1 W; H to 1 Si"}, "after": {"eV_against_the_top_on_the_structures_mesh": -0.99, "parting_C2–H4_Å": 2.72, "bonded": "C to 2 Si and 1 W; C to 1 W; H to 1 Si"}}, "at_the_top": {"bonds_to_the_slab_Å": {"C1–Si(s)": [1.87, 1.96], "C1–W(s)": [2.24], "H4–Si(s)": [1.66]}, "own_bonds_Å": {"C1–C2": 1.43, "C2–C5": 1.5, "C5–C8": 1.54}, "bader_charge_e": -1.74, "bader_charges_e": {"C1": -1.5, "C2": 0.01, "C5": 0.06, "C8": 0.03}, "work_function_eV": {"clean": 4.63, "with_it": 4.15}, "d_band_centre_of_the_bonded_atoms_when_clean_eV": -0.31, "largest_move_of_a_slab_atom_Å": 0.54, "wavenumbers_cm-1": "1132i 42 73 129 185 222 285 368 430 498 628 745 794 875 975 997 1032 1099 1188 1233 1273 1324 1355 1420 1429 1438 1449 2926 2936 2949 2971 3005 3012", "structure_Å": "C1 0.00 0.00 0.58; C2 -0.43 -0.52 1.84; H3 0.29 -1.17 2.36; H4 -1.37 -1.79 1.51; C5 -1.36 0.25 2.74; H6 -2.23 0.60 2.16; H7 -1.75 -0.42 3.53; C8 -0.64 1.45 3.37; H9 0.22 1.13 3.97; H10 -0.29 2.15 2.59; H11 -1.33 2.00 4.03; W(s) 0.10 -1.27 -1.26; Si(s) -0.87 1.31 -0.44; Si(s) 1.89 0.19 0.08; Si(s) -1.68 -2.53 0.06"}}, "run_times": ["a search for a fragment's poses with the learned potential PET-MAD (95 atoms): 786 s on 16 vCPUs (Intel Xeon).", "a search for a step's saddles with the learned potential PET-MAD (95 atoms): 449 s on 16 vCPUs (AMD EPYC).", "rev-vdW-DF2 search for a saddle and its ends in our DFT code, with the learned potential PET-MAD choosing the steps (95 atoms): 512 s on 16 vCPUs (AMD EPYC).", "rev-vdW-DF2 relaxation of a slab in our DFT code (84 atoms): 26 s on 16 vCPUs (AMD EPYC).", "rev-vdW-DF2 single point on a slab in our DFT code, with a search for lower electronic states, 3 runs (84 to 95 atoms): 15 to 307 s each on 16 vCPUs (AMD EPYC, Intel Xeon).", "r²SCAN+rVV10 single point on a slab in our DFT code, with a search for lower electronic states, 2 runs (84 to 95 atoms): 90 to 116 s each on 16 vCPUs (AMD EPYC).", "optB88-vdW single point on a slab in our DFT code, with a search for lower electronic states, 2 runs (84 to 95 atoms): 30 to 68 s each on 16 vCPUs (AMD EPYC, Intel Xeon).", "RPBE single point on a slab in our DFT code, with a search for lower electronic states, 2 runs (84 to 95 atoms): 39 to 134 s each on 16 vCPUs (Intel Xeon).", "searches for saddles and their ends with a learned potential, and not DFT (95 atoms): 7 s on one shared H100.", "rev-vdW-DF2 force constants of an adsorbate by finite differences in our DFT code, 2 runs (95 atoms): 599 to 914 s each on 16 vCPUs (AMD EPYC, Intel Xeon)."]}